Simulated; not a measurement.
{"formula": "ZrPd6Au5", "space_group": "Cmmm", "property": "plasma frequency and Fermi velocity", "method": {"name": "r²SCAN", "program": "The DFT code and BoltzTraP2 26.3.1", "known_error": "In our tests on 28 metals, its plasma frequencies missed the measured ones by 13% in the median and were mostly too high, most of all in the magnets Fe and FeSn, at 1.7 and 2.6 times the measured."}, "notes": ["BoltzTraP2 interpolated the bands from 192 irreducible k-points. The sums over the Fermi surface are at 300 K, without spin–orbit coupling. The plasma frequency is Drude's, unscreened. All electrons are taken to have one mean free path λ, which isn't calculated. Correlations that make electrons heavier are left out."], "structure": {"cell": {"a": 4.12, "b": 12.295, "c": 7.747}, "sites": [["Zr", "2a", 0, 0, 0], ["Pd", "4l", 0, 0.5, 0.243], ["Pd", "8n", 0, 0.1648, 0.2477], ["Au", "2d", 0, 0, 0.5], ["Au", "4i", 0, 0.3327, 0], ["Au", "4j", 0, 0.3353, 0.5]], "relaxed_in": "r²SCAN", "starting_structure": "a calculated one from the Alexandria database"}, "values": {"plasma_frequency_eV": 4.22, "rms_fermi_velocity_1e5_m_per_s": 5.7, "resistivity_times_mean_free_path_1e-16_ohm_m2": 17.2, "lowest_plasma_frequency_eV": 4.07, "highest_plasma_frequency_eV": 4.49, "resistivity_times_mean_free_path_along_best_axis_1e-16_ohm_m2": 16.2, "resistivity_times_mean_free_path_along_worst_axis_1e-16_ohm_m2": 18.6}, "ground_state": {"method": "r²SCAN", "program": "dft", "energy_above_hull_meV_per_atom": 0, "magnetic_order": "none"}, "notes_on_the_results": {"notes": ["The plasma frequency is 4.49 eV along a, 4.09 along c and 4.07 along b, with a root mean square of 4.22. On their own k-mesh, these sums have 0.34 states per eV and atom at the Fermi level.", "The resistivity times λ is 16.2 × 10⁻¹⁶ Ω m² along a, 17.0 along c and 18.6 along b, with a harmonic mean of 17.2."]}, "run_times": {"this_property": ["r²SCAN single point with band energies, 3 runs (12 atoms, 240 k-points): from 11 s (bands at 81 k-points) to 31 s (bands at 320 k-points) on 16 vCPUs (AMD EPYC), summing to 63 s.", "BoltzTraP2, band interpolation and Boltzmann transport, 2 runs (12 atoms, 6 bands): 8 s (81 irreducible k-points) and 10 s (192 irreducible k-points) on 4 vCPUs (AMD EPYC).", "Together these used 18 vCPU-minutes."]}}